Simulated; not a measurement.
{"formula": "SrLa2Ta2N6", "space_group": "I4/mmm", "property": "band gap under pressure", "method": {"name": "r²SCAN, from cells of slightly less and more volume with the shape and atoms relaxed, at 0 K", "program": "dft", "known_error": "In our tests of r²SCAN on nine mostly stiff crystals without moments, the gap's dE/d ln V was on average 1.0 eV from the measured one and its dE/dP 7 meV per GPa, though a soft crystal's error per GPa can be many times that."}, "notes": ["The slopes leave out spin–orbit coupling, which can change them."], "caution": "Some of these results are doubtful; see the notes after them.", "values": {"gap_slope_with_pressure_meV_per_GPa": -3.4, "gap_slope_with_log_volume_eV": 0.47, "least_direct_gap_slope_with_log_volume_eV": 0.52, "hydrostatic_bulk_modulus_GPa": 138}, "structure": {"cell": {"a": 4.079, "c": 20.369}, "sites": [["Sr", "2a", 0, 0, 0], ["La", "4e", 0, 0, 0.1794], ["Ta", "4e", 0, 0, 0.3957], ["N", "4e", 0, 0, 0.3021], ["N", "8g", 0, 0.5, 0.0895]], "relaxed_in": "r²SCAN", "starting_structure": "a calculated one, made by putting other elements into a structure from the Materials Project or the Crystallography Open Database and relaxing it with the learned potential PET-OMat"}, "ground_state": {"method": "r²SCAN", "program": "dft", "energy_above_hull_meV_per_atom": 0, "band_gap_eV": 0.35, "band_gap_with_spin_orbit_eV": 0.35, "magnetic_order": "none"}, "notes_on_the_results": {"notes": ["With 1% less and more volume (steps of 0.01 in ln V), and the shape and atoms relaxed, the pressure changes by +1.41 and −1.35 GPa, which is a bulk modulus of 138 GPa. Each 1% of volume changes a by 0.27% and c by 0.47%.", "The r²SCAN gap changes by −5 meV when squeezed and by +5 meV when stretched, so dE/d ln V is 0.47 eV and dE/dP is −3.4 meV per GPa.", "The least direct gap changes by −5 meV when squeezed and by +6 meV when stretched, so its dE/d ln V is 0.52 eV and its dE/dP is −3.7 meV per GPa.", "A slope of under 1 eV in the volume is within the method's error, so even its sign is unsure.", "The remaining notes are on the crystal's structure and ground state.", "In r²SCAN, a gap as narrow as this crystal's is often half the real one, or less."]}, "run_times": {"this_property": ["r²SCAN relaxation in a fixed cell, 5 runs (11 atoms, 243 k-points): from 6 s (2 steps) to 12 s (6 steps) on 16 vCPUs (AMD EPYC), summing to 48 s.", "r²SCAN single point with band energies, 3 runs (11 atoms, 128 k-points, bands at 27 k-points): 11 to 12 s each on 4 vCPUs (AMD EPYC), summing to 35 s.", "Together these used 15 vCPU-minutes."]}}